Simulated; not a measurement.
{"title": "Selective deposition: binding and first reactions of Hf(MeCp)₂Me(OMe) [methoxo(methyl)bis(methylcyclopentadienyl)hafnium] on amorphous HfO₂ with 6.7 F per nm²", "notation": "A star marks what is bound to the surface. MeCp is methylcyclopentadienyl, Me is methyl and OMe is methoxo.", "series": [{"series": "Selective deposition: Hf(MeCp)₂Me(OMe) [methoxo(methyl)bis(methylcyclopentadienyl)hafnium] on each surface", "what_changes": "the surface"}, {"series": "Selective deposition: each precursor on amorphous HfO₂ with 6.7 F per nm²", "what_changes": "the precursor"}], "method": {"slab": "The slab was cut from a glass that the learned potential PET-MAD-S 1.6 quenched from the melt, and that r²SCAN+rVV10 relaxed to zero stress. Its lower part is held, and carries three split water molecules. That potential placed the water, and annealed the slab, and r²SCAN+rVV10 then chose among several forms. The top's F atoms took the places of the hydroxyls from four split water molecules. For this record DFT relaxed all but the 49 held atoms of the slab's 97 (Hf₂₈H₆O₅₅F₈), in a periodic cell of 11.05 by 10.82 Å at 92° (1.19 nm²) that is 35 Å high.", "dft": "Plane-wave PAW DFT, with a cutoff of 570 eV (around which the plane waves fade out), the Γ point alone, Gaussian smearing of 0.01 eV and a dipole correction. Each gas is one molecule in a box, at the same cutoff. Structures were converged on r²SCAN+rVV10's own forces, to 0.03 eV/Å unless a doubt says otherwise, by our optimiser, in which a learned potential only chooses the next point. Each energy is then a single point with a search for lower electronic states, magnetic ones included. The values in HSE06-D3(BJ), optB88-vdW, rev-vdW-DF2 and ωB97M-V are such single points on r²SCAN+rVV10's structures, and not those methods' own minima or saddles.", "search_for_poses": "Poses of the whole molecule were proposed by the learned potential PET-MAD-S 1.6.0 and another learned potential, from 240 starts and by brief heating. DFT relaxed 7 of the lowest. The bound state is the lowest that stayed whole, of those and of the reactions' own starts, and a lower one may exist.", "search_for_reactions": "The sorts of reaction were chosen by rule, from the molecule's groups and the face's sites. Each was searched with the potential PET-MAD (PET-MAD-S 1.6, learned from r²SCAN without spin), with D3(BJ) added, from many docked starts at a few sites of each kind and from the lowest poses, by climbing from half-made bonds and by driving them. A second search with a learned potential proposed further paths. DFT followed the likeliest paths of the likeliest sorts, going by their tops and by how firmly their products are held. A product is its own path's, and a lower one may lie at another site. A saddle has a negative curvature in DFT, and was followed down on both sides. No barrier was searched for between the gas, the bound state and a path's own start. A lower path, or another reaction altogether, may exist.", "warnings": "The optimiser's points go through the program's interface for dynamics, which can warn of a trajectory's energy whenever the search jumps to an unrelated structure. A real change of electronic state at a given structure shows against its single point, and is then listed as a doubt.", "states": "All of these are r²SCAN+rVV10's, unless a key names another method. An atom's number is its place in the cell, and a bonded neighbour is any atom within about 1.3 times the sum of the covalent radii, which at a saddle can be a mere contact. Energies count from the surface before the step, with any arriving gas far away. An imaginary wavenumber is from DFT's curvature along a direction that the optimiser's model gave, so its size is a lower limit. A slab's gap and edges are those of the whole thin slab at its k-points, surface states and underside included, so they aren't the material's own. Where a molecule has no bound empty level, its LUMO is a state of its box. The dipole is the whole cell's, and is positive where its positive end is on top. Lists of vibrations hold the other atoms still, and so can give a smaller imaginary one. Positions are those of the molecule and the atoms that hold it, with the vacuum along +z."}, "known_errors": ["This method's transition states missed our check against measurements: r²SCAN+rVV10 put 18 of 19, mostly of small molecules on silicon and metals, lower against the gas than experiments do, and was off by 0.38 eV on average (76% of their mean size, or 3.7 decades in a rate at 250 °C), and rev-vdW-DF2 by 0.30 eV (59%). A second check judged r²SCAN+rVV10's mean errors by pass marks that we fixed beforehand. Its measurements are mostly of small molecules, and its desorptions mostly of weakly bound ones, near 200 K. The 55 free-energy barriers to desorption from metals were 22% off, mostly too high, which passes, but is no better than guessing one value for all (rev-vdW-DF2 was 30% off, mostly too low, and misses). Without Au and Ag r²SCAN+rVV10's error is 32%, which would miss. The 31 on bare oxides and graphite were 18% off, which passes (rev-vdW-DF2 was 29% off, and misses). The 20 prefactors of desorption were 1.5 decades off, mostly too high, which only just passes, but is no better than guessing one value for all. The 16 free-energy barriers to a first reaction on metals were 26% off, mostly too low, which misses (rev-vdW-DF2 was 26% off, mostly too low, and misses). The 14 free-energy barriers to a layer's decomposition on metals were 51% off, mostly too high, which misses, and is no better than guessing one value for all (rev-vdW-DF2 was 50% off, and misses). The worst was four times too high, in a perfect layer that left its fragments no free site, and 3 more layers gave no value. The 10 chances that a precursor reacts at a collision were 4.2 decades off, too high in 8, which misses, and is no better than guessing one value for all (rev-vdW-DF2 was 4.0 decades off, too high in 8, and misses). About half of those references are our estimates from the dose that saturates a face, whereas the calculation is for its best site. The 12 chances that H₂ or CH₄ reacts at a collision with a metal were 1.6 decades off, too high in 12, which passes (rev-vdW-DF2 was 1.0 decades off, too high in 10, and passes). The 43 full layers' densities were 27% off, which misses. On metals the outcome was right for 42 of 43 molecules that react on heating, and 18 of 27 that leave whole, which misses. Another 5 of its slowest cases hadn't ended. No rate was checked for a precursor of Mo, Ru or Hf, on a native oxide, or for any precursor on a layer.", "In r²SCAN+rVV10, 39 bound states moved by 0.02 eV on average (1% of the binding), and by 0.2 eV at most. The tops of 34 fastest reactions moved by 0.11 eV (11% of the barrier): four were lower by 0.1 to 0.5 eV, and three were higher, the worst by 0.8 and 1.2 eV. Once a slower reaction's top fell by 0.5 eV, which made it the fastest. Both searches share their potentials and their rules for sites, so they can miss the same path.", "Outside the rates, energies are electronic ones, extrapolated to no smearing, with no zero-point, thermal or entropy terms and no spin–orbit coupling. They hold for this slab and coverage, and the slab's size wasn't varied for this case.", "The face is one ideal slab, without steps, defects or impurities other than any that its description names, and it carries one such molecule in each cell.", "These are calculated steps on ideal slabs, and no forecast of whether or where a film grows, even where the methods agree. A rule that we built on such steps called 22 of 50 published cases of selective deposition rightly (44%), where always saying “no selectivity” gets 25.", "The fluorinated HfO₂ slab isn't in its lowest form. The values here count from the slab as it was prepared, unless they say otherwise."], "doubts": ["This is one patch of 1.2 nm² of one glass, whose sites differ from each other and from other patches'."], "binding": {"value": {"quantity": "adsorption energy, which is negative where it binds. With its sign turned it's the barrier to desorption, if none lies in the way of adsorption", "eV": {"r²SCAN+rVV10": -2.0, "HSE06-D3(BJ)": -2.2, "optB88-vdW": -2.03, "rev-vdW-DF2": -1.58, "ωB97M-V": -2.18}, "agreement": "The slab's 5 methods with dispersion agree on the sign, and span 0.62 eV, or 31% of r²SCAN+rVV10's value."}, "relaxed_poses_above_the_lowest_in_r²SCAN+rVV10_eV": "0.00, 0.00, 0.03, 0.04, 0.20, 0.53, 0.55. These are the relaxations' own energies, before any search for a lower magnetic state.", "held_by": "1 bond between its O and the face's Hf", "shortest_distances_Å": {"its O to the face's Hf": 2.28}, "its_most_stretched_bond": "Hf–O, by 8%", "states": {"the surface alone": {"bonded_neighbours_Å": {"Hf73": "O59 1.94, O63 2.03, O76 2.10, O66 2.18, O67 2.43, F77 2.05"}, "bader_charges_e": {"Hf73": 2.7}, "gap_eV": {"r²SCAN+rVV10": 4.34, "HSE06-D3(BJ)": 5.45}, "band_edges_from_the_vacuum_eV": {"r²SCAN+rVV10": {"highest_filled": -7.09, "lowest_empty": -2.74}, "HSE06-D3(BJ)": {"highest_filled": -7.78, "lowest_empty": -2.34}}, "dipole_e_Å": -0.4}, "the free molecule": {"bonded_neighbours_Å": {"Hf98": "O130 1.93, 11 C at 2.26 to 2.56", "O130": "C129 1.39, Hf98 1.93"}, "bader_charges_e": {"Hf98": 2.27, "O130": -1.24}, "homo_lumo_gap_eV": {"r²SCAN+rVV10": 4.4, "HSE06-D3(BJ)": 5.19}}, "the bound molecule": {"bonded_neighbours_Å": {"Hf73": "O59 2.01, O63 2.03, O76 2.11, O66 2.19, O130 2.28, O67 2.51, F77 2.13", "Hf98": "O130 2.08, 11 C at 2.26 to 2.58", "O130": "C129 1.44, Hf98 2.08, Hf73 2.28"}, "bader_charges_e": {"Hf73": 2.74, "Hf98": 2.26, "O130": -1.25, "sum over the atoms from the gas": 0.1}, "gap_eV": {"r²SCAN+rVV10": 3.64, "HSE06-D3(BJ)": 4.49}, "dipole_e_Å": 0.5}}, "vibrations": {"method": "r²SCAN+rVV10, harmonic, with imaginary wavenumbers written as negative", "moving_atoms": "C14H20HfO", "zero_point_energy_less_the_reactants_eV": 0.08, "wavenumbers_per_cm": [3240, 3236, 3228, 3221, 3211, 3202, 3202, 3201, 3139, 3115, 3101, 3098, 3090, 3089, 3078, 3071, 3026, 3026, 3000, 2991, 1525, 1518, 1494, 1491, 1489, 1483, 1481, 1469, 1462, 1444, 1438, 1435, 1433, 1427, 1425, 1399, 1398, 1380, 1372, 1266, 1262, 1253, 1246, 1188, 1155, 1136, 1101, 1094, 1074, 1064, 1051, 1046, 1042, 1036, 997, 996, 994, 958, 950, 922, 910, 876, 868, 862, 838, 830, 825, 815, 778, 719, 649, 647, 630, 623, 619, 616, 532, 470, 440, 364, 346, 340, 331, 311, 302, 293, 281, 267, 246, 241, 235, 230, 208, 198, 192, 188, 177, 151, 150, 124, 104, 80, 68, 59, 56, 40, 29, 25]}, "positions_Å": "O59 6.98 -0.35 13.60; O63 8.79 1.78 14.35; O66 6.43 1.96 15.07; O67 8.18 -2.17 14.91; Hf73 7.81 0.28 15.32; O76 9.83 -0.33 15.32; F77 6.07 0.00 16.51; Hf98 8.34 -0.31 19.10; C99 10.33 0.37 20.39; C100 10.83 0.30 19.06; C101 11.41 1.41 18.25; C102 10.74 -1.05 18.65; C103 10.25 -1.82 19.74; C104 10.01 -0.95 20.81; H105 10.29 1.27 20.99; H106 10.97 1.43 17.25; H107 12.48 1.24 18.11; H108 11.28 2.38 18.73; H109 11.06 -1.42 17.69; H110 10.08 -2.88 19.73; H111 9.64 -1.23 21.79; C112 6.05 0.72 19.43; C113 5.87 -0.65 19.73; C114 4.91 -1.59 19.08; C115 6.67 -0.92 20.87; C116 7.29 0.28 21.29; C117 6.93 1.29 20.38; H118 5.58 1.27 18.63; H119 3.91 -1.43 19.48; H120 5.18 -2.63 19.28; H121 4.85 -1.44 18.00; H122 6.75 -1.89 21.35; H123 7.95 0.39 22.14; H124 7.24 2.33 20.42; C125 7.83 -2.24 18.06; H126 6.96 -2.10 17.41; H127 8.68 -2.62 17.49; H128 7.57 -3.01 18.79; C129 8.36 2.37 17.60; O130 8.36 0.94 17.43; H131 7.33 2.76 17.68; H132 8.83 2.84 16.73; H133 8.92 2.66 18.49"}, "reactions": [{"sort": "a swap of its OMe for the face's F", "equation": "F* + Hf(MeCp)₂Me(OMe) → OMe* + Hf(MeCp)₂MeF", "reacting_bonds": {"where_the_path's_search_began": "in place of a F atom bonded to one Hf", "bonds_to_form": ["Hf98–F97", "O130–Hf55"], "bonds_to_break": ["Hf98–O130"], "bonds_free_to_break_or_stay": ["F97–Hf55"]}, "outcome": "One saddle was found on the path.", "doubts": ["Some of these results are doubtful; see the notes after them."], "values": [{"quantity": "barrier, from the bound molecule to the highest saddle", "eV": {"r²SCAN+rVV10": 0.91, "HSE06-D3(BJ)": 1.01, "optB88-vdW": 0.86, "rev-vdW-DF2": 0.78, "ωB97M-V": 0.96}, "agreement": "The slab's 5 methods with dispersion span 0.23 eV, or 25% of r²SCAN+rVV10's value."}, {"quantity": "energy of the highest saddle, from the reactants apart", "eV": {"r²SCAN+rVV10": -1.09, "HSE06-D3(BJ)": -1.19, "optB88-vdW": -1.17, "rev-vdW-DF2": -0.8, "ωB97M-V": -1.22}, "agreement": "The slab's 5 methods with dispersion agree on the sign, and span 0.42 eV, or 39% of r²SCAN+rVV10's value."}, {"quantity": "reaction energy with all the products on the surface, from the reactants apart", "eV": {"r²SCAN+rVV10": -1.36, "HSE06-D3(BJ)": -1.53, "optB88-vdW": -1.47, "rev-vdW-DF2": -1.05, "ωB97M-V": -1.54}, "agreement": "The slab's 5 methods with dispersion agree on the sign, and span 0.49 eV, or 36% of r²SCAN+rVV10's value."}, {"quantity": "reaction energy with the by-product in the gas, from the reactants apart", "eV": {"r²SCAN+rVV10": -0.22, "HSE06-D3(BJ)": -0.23, "optB88-vdW": -0.21, "rev-vdW-DF2": -0.2, "ωB97M-V": -0.21}, "agreement": "The slab's 5 methods with dispersion agree on the sign, and span 0.03 eV, or 14% of r²SCAN+rVV10's value."}, {"quantity": "desorption energy of the by-product, which includes the surface's relaxation afterwards, with no barrier searched for", "eV": {"r²SCAN+rVV10": 1.15, "HSE06-D3(BJ)": 1.3, "optB88-vdW": 1.26, "rev-vdW-DF2": 0.85, "ωB97M-V": 1.33}, "agreement": "The slab's 5 methods with dispersion agree on the sign, and span 0.48 eV, or 42% of r²SCAN+rVV10's value."}], "states": [{"state": "the path's start", "is": "a minimum", "energy_eV": -1.43, "lengths_Å": {"Hf98–F97": 2.22, "O130–Hf55": 2.12, "Hf98–O130": 2.26, "F97–Hf55": 2.01}, "bonded_neighbours_Å": {"Hf55": "O81 1.99, O130 2.12, F97 2.01, F72 2.09, F96 2.13, F70 2.14, F94 2.20", "F97": "Hf55 2.01, Hf98 2.22", "Hf98": "F97 2.22, O130 2.26, 11 C at 2.30 to 2.63", "O130": "C129 1.42, Hf55 2.12, Hf98 2.26"}, "bader_charges_e": {"Hf55": 2.83, "F97": -0.74, "Hf98": 2.27, "O130": -1.25, "sum over the atoms from the gas": 0.12}, "gap_eV": {"r²SCAN+rVV10": 3.61, "HSE06-D3(BJ)": 4.5}, "dipole_e_Å": 0.23}, {"state": "the saddle", "is": "a saddle", "energy_eV": -1.09, "lengths_Å": {"Hf98–F97": 2.04, "O130–Hf55": 2.01, "Hf98–O130": 3.19, "F97–Hf55": 2.1}, "angles_deg": {"O130–Hf98–F97": 52, "Hf55–F97–Hf98": 139, "Hf98–O130–Hf55": 94, "F97–Hf55–O130": 75}, "imaginary_wavenumber_per_cm": 27, "bonded_neighbours_Å": {"Hf55": "O130 2.01, O81 2.03, F72 2.10, F97 2.10, F96 2.11, F70 2.14, F94 2.20", "F97": "Hf98 2.04, Hf55 2.10", "Hf98": "F97 2.04, 11 C at 2.25 to 2.60", "O130": "C129 1.40, Hf55 2.01"}, "bader_charges_e": {"Hf55": 2.83, "F97": -0.76, "Hf98": 2.27, "O130": -1.23}, "gap_eV": {"r²SCAN+rVV10": 4.06, "HSE06-D3(BJ)": 4.95}, "dipole_e_Å": 0.55}, {"state": "the path's end", "is": "a minimum", "energy_eV": -1.36, "lengths_Å": {"Hf98–F97": 2.05, "O130–Hf55": 1.95, "Hf98–O130": 4.5, "F97–Hf55": 2.18}, "bonded_neighbours_Å": {"Hf55": "O130 1.95, O81 2.04, F72 2.11, F96 2.15, F70 2.16, F97 2.18, F94 2.22", "F97": "Hf98 2.05, Hf55 2.18", "Hf98": "F97 2.05, 11 C at 2.26 to 2.56", "O130": "C129 1.40, Hf55 1.95"}, "bader_charges_e": {"Hf55": 2.82, "F97": -0.77, "Hf98": 2.27, "O130": -1.22}, "gap_eV": {"r²SCAN+rVV10": 4.07, "HSE06-D3(BJ)": 5.15}, "dipole_e_Å": 0.63}, {"state": "the surface after the step", "is": "a minimum", "lengths_Å": {"O130–Hf55": 1.9}, "bonded_neighbours_Å": {"Hf55": "O130 1.90, O81 1.97, F72 2.07, F96 2.11, F70 2.15, F94 2.20", "O130": "C129 1.40, Hf55 1.90"}, "bader_charges_e": {"Hf55": 2.76, "O130": -1.21}, "gap_eV": {"r²SCAN+rVV10": 4.34, "HSE06-D3(BJ)": 5.44}, "band_edges_from_the_vacuum_eV": {"r²SCAN+rVV10": {"highest_filled": -6.45, "lowest_empty": -2.11}, "HSE06-D3(BJ)": {"highest_filled": -7.15, "lowest_empty": -1.71}}, "dipole_e_Å": 0.02}, {"state": "the leaving gas", "is": "a molecule of HfC₁₃H₁₇F", "lengths_Å": {"Hf98–F97": 1.93}, "bonded_neighbours_Å": {"F97": "Hf98 1.93", "Hf98": "F97 1.93, 11 C at 2.25 to 2.54"}, "bader_charges_e": {"F97": -0.73, "Hf98": 2.29}, "homo_lumo_gap_eV": {"r²SCAN+rVV10": 4.56, "HSE06-D3(BJ)": 5.38}}], "vibrations_at_its_top": {"method": "r²SCAN+rVV10, harmonic, with imaginary wavenumbers written as negative", "moving_atoms": "C14H20FHfO", "zero_point_energy_less_the_reactants_eV": 0.08, "wavenumbers_per_cm": [3246, 3245, 3230, 3223, 3217, 3208, 3205, 3204, 3155, 3148, 3104, 3093, 3085, 3067, 3020, 3019, 3010, 3000, 2984, 2944, 1524, 1520, 1500, 1497, 1492, 1486, 1477, 1475, 1462, 1454, 1444, 1436, 1431, 1426, 1423, 1401, 1399, 1381, 1377, 1262, 1260, 1257, 1253, 1179, 1178, 1171, 1097, 1096, 1094, 1070, 1066, 1052, 1049, 1041, 1039, 998, 990, 954, 953, 928, 913, 873, 871, 865, 850, 831, 828, 811, 805, 706, 649, 647, 630, 623, 622, 620, 617, 523, 459, 443, 361, 359, 337, 334, 330, 310, 300, 297, 267, 265, 256, 229, 226, 205, 197, 191, 185, 178, 172, 161, 146, 132, 99, 87, 79, 65, 51, 41, 26, 17, -28]}, "positions_Å": {"the saddle": "Hf55 4.63 5.52 16.93; F70 6.76 5.36 16.77; F72 5.12 3.48 16.98; O81 3.34 5.23 15.38; F94 3.14 7.14 17.03; F96 5.52 7.12 15.88; F97 3.09 4.81 18.18; Hf98 2.43 5.04 20.10; C99 4.13 4.57 21.86; C100 4.55 3.71 20.81; C101 5.90 3.69 20.17; C102 3.50 2.79 20.59; C103 2.48 3.02 21.55; C104 2.88 4.11 22.34; H105 4.72 5.38 22.26; H106 5.85 3.45 19.11; H107 6.50 2.91 20.66; H108 6.41 4.63 20.30; H109 3.48 2.04 19.81; H110 1.56 2.47 21.64; H111 2.33 4.54 23.17; C112 2.10 7.08 21.51; C113 2.29 7.61 20.21; C114 3.33 8.61 19.82; C115 1.22 7.16 19.41; C116 0.34 6.40 20.22; C117 0.88 6.34 21.52; H118 2.75 7.24 22.35; H119 2.91 9.61 19.95; H120 3.63 8.50 18.79; H121 4.21 8.54 20.46; H122 1.07 7.41 18.37; H123 -0.58 5.94 19.89; H124 0.45 5.83 22.36; C125 0.76 3.74 19.34; H126 0.34 4.25 18.46; H127 1.18 2.79 19.00; H128 -0.07 3.52 20.02; C129 6.14 7.03 19.17; O130 5.06 6.24 18.75; H131 6.11 8.03 18.73; H132 7.10 6.56 18.91; H133 6.12 7.15 20.26", "the surface after the step": "Hf55 4.65 5.47 16.80; F70 6.80 5.54 16.92; F72 5.24 3.49 16.79; O81 3.31 5.16 15.39; F94 3.16 7.07 17.04; F96 5.49 7.12 15.79; C129 3.37 5.59 19.71; O130 4.24 5.32 18.65; H131 2.70 6.42 19.45; H132 3.94 5.87 20.60; H133 2.77 4.70 19.94"}, "notes_on_the_results": {"doubts": ["At the saddle none of the step's own bonds is clearly forming or breaking: each is either well beyond a bond's length or little changed by the unstable mode, in which H132 moves most. So it's either a very loose saddle or that of another motion on the way, such as a group's turning. Values that rest on it are this path's, and a better path may lie lower."]}}, {"sort": "scission of its Hf–Me bond", "equation": "Hf(MeCp)₂Me(OMe) → Hf(MeCp)₂(OMe)* + Me*", "reacting_bonds": {"where_the_path's_search_began": "with the molecule's Hf brought to a F atom bonded to two Hf, and its C to a Hf atom bonded to one F and five O, across the bond between those", "bonds_to_form": ["Hf98–F77", "C125–Hf73"], "bonds_to_break": ["Hf98–C125"], "bonds_free_to_break_or_stay": ["F77–Hf73"]}, "outcome": "Two saddles were found on the path. The product has a lower form, which a learned potential found and DFT relaxed, and the way to it wasn't calculated. The reaction energy is that form's.", "doubts": ["Some of these results are doubtful; see the notes after them."], "values": [{"quantity": "barrier, from the bound molecule to the highest saddle", "eV": {"r²SCAN+rVV10": 1.02, "HSE06-D3(BJ)": 0.96, "optB88-vdW": 1.0, "rev-vdW-DF2": 0.96, "ωB97M-V": 1.13}, "agreement": "The slab's 5 methods with dispersion span 0.17 eV, or 17% of r²SCAN+rVV10's value."}, {"quantity": "energy of the highest saddle, from the reactants apart", "eV": {"r²SCAN+rVV10": -0.98, "HSE06-D3(BJ)": -1.24, "optB88-vdW": -1.02, "rev-vdW-DF2": -0.62, "ωB97M-V": -1.06}, "agreement": "The slab's 5 methods with dispersion agree on the sign, and span 0.62 eV, or 63% of r²SCAN+rVV10's value."}, {"quantity": "reaction energy with all the products on the surface, from the reactants apart", "eV": {"r²SCAN+rVV10": -1.48, "HSE06-D3(BJ)": -1.78, "optB88-vdW": -1.57, "rev-vdW-DF2": -1.14, "ωB97M-V": -1.62}, "agreement": "The slab's 5 methods with dispersion agree on the sign, and span 0.64 eV, or 43% of r²SCAN+rVV10's value."}], "notes": ["Where two minima follow each other on the path, the saddle between them wasn't located. They can differ in conformation or in bonding."], "states": [{"state": "saddle 2", "is": "a saddle", "energy_eV": -0.98, "lengths_Å": {"Hf98–F77": 2.08, "C125–Hf73": 3.14, "Hf98–C125": 3.75, "F77–Hf73": 2.13}, "angles_deg": {"C125–Hf98–F77": 45, "Hf73–F77–Hf98": 172, "Hf98–C125–Hf73": 75, "F77–Hf73–C125": 59}, "imaginary_wavenumber_per_cm": 66, "bonded_neighbours_Å": {"Hf73": "O59 1.99, O63 1.99, O76 2.10, O66 2.11, O67 2.54, F77 2.13", "F77": "Hf98 2.08, Hf73 2.13", "Hf98": "O130 1.89, F77 2.08, 10 C at 2.47 to 2.56", "C125": "H126 1.09, H128 1.10, H127 1.10, Hf74 2.31"}, "bader_charges_e": {"Hf73": 2.71, "F77": -0.79, "Hf98": 2.39, "C125": -0.53, "sum over the atoms from the gas": 0.21}, "gap_eV": {"r²SCAN+rVV10": 3.89, "HSE06-D3(BJ)": 4.78}, "dipole_e_Å": 0.46, "other_bonds_since_the_reactants": "Hf74–C125 formed, and Hf74–F77 parted"}, {"state": "the settled product", "bonded_neighbours_Å": {"Hf73": "O59 2.00, O63 2.06, O76 2.11, O66 2.15, O67 2.58, F77 2.24, C125 2.37", "F77": "Hf98 2.05, Hf73 2.24", "Hf98": "O130 1.94, F77 2.05, 10 C at 2.48 to 2.58", "C125": "H128 1.09, H127 1.10, H126 1.11, Hf73 2.37, Hf74 2.71"}, "bader_charges_e": {"Hf73": 2.69, "F77": -0.79, "Hf98": 2.4, "C125": -0.57}, "gap_eV": {"r²SCAN+rVV10": 3.84, "HSE06-D3(BJ)": 4.73}, "dipole_e_Å": 0.45}], "notes_on_the_results": {"doubts": ["Another proposed path, which might be lower, came to nothing in DFT. The path has a hump, at which no saddle was found.", "In saddle 2 the molecule comes within 2.8 Å of its periodic image, so the values are those of a crowded layer."]}}, {"sort": "a swap of its Me for the face's F", "equation": "F* + Hf(MeCp)₂Me(OMe) → Me* + Hf(MeCp)₂F(OMe)", "reacting_bonds": {"where_the_path's_search_began": "in place of a F atom bonded to one Hf", "bonds_to_form": ["Hf98–F97", "C125–Hf55"], "bonds_to_break": ["Hf98–C125"], "bonds_free_to_break_or_stay": ["F97–Hf55"]}, "outcome": "Two saddles were found on the path. DFT relaxed another start at this site to a minimum with the by-product still adsorbed, and that gives the products on the surface. No way to it was joined.", "doubts": ["Some of these results are doubtful; see the notes after them."], "values": [{"quantity": "barrier, from the bound molecule to the highest saddle", "eV": {"r²SCAN+rVV10": 1.62, "HSE06-D3(BJ)": 1.81, "optB88-vdW": 1.61, "rev-vdW-DF2": 1.49, "ωB97M-V": 1.75}, "agreement": "The slab's 5 methods with dispersion span 0.32 eV, or 20% of r²SCAN+rVV10's value."}, {"quantity": "energy of the highest saddle, from the reactants apart", "eV": {"r²SCAN+rVV10": -0.38, "HSE06-D3(BJ)": -0.39, "optB88-vdW": -0.42, "rev-vdW-DF2": -0.09, "ωB97M-V": -0.43}, "agreement": "The slab's 5 methods with dispersion agree on the sign, and span 0.34 eV, or 89% of r²SCAN+rVV10's value."}, {"quantity": "reaction energy with all the products on the surface, from the reactants apart", "eV": {"r²SCAN+rVV10": -1.34, "HSE06-D3(BJ)": -1.5, "optB88-vdW": -1.43, "rev-vdW-DF2": -0.98, "ωB97M-V": -1.53}, "agreement": "The slab's 5 methods with dispersion agree on the sign, and span 0.55 eV, or 41% of r²SCAN+rVV10's value."}, {"quantity": "reaction energy with the by-product in the gas, from the reactants apart", "eV": {"r²SCAN+rVV10": 0.12, "HSE06-D3(BJ)": 0.13, "optB88-vdW": 0.13, "rev-vdW-DF2": 0.15, "ωB97M-V": 0.15}, "agreement": "The slab's 5 methods with dispersion agree on the sign, and span 0.03 eV, or 25% of r²SCAN+rVV10's value."}, {"quantity": "desorption energy of the by-product, which includes the surface's relaxation afterwards, with no barrier searched for", "eV": {"r²SCAN+rVV10": 1.45, "HSE06-D3(BJ)": 1.63, "optB88-vdW": 1.56, "rev-vdW-DF2": 1.13, "ωB97M-V": 1.68}, "agreement": "The slab's 5 methods with dispersion agree on the sign, and span 0.55 eV, or 38% of r²SCAN+rVV10's value."}], "notes": ["Where two minima follow each other on the path, the saddle between them wasn't located. They can differ in conformation or in bonding."], "states": [{"state": "saddle 2", "is": "a saddle", "energy_eV": -0.38, "lengths_Å": {"Hf98–F97": 2.5, "C125–Hf55": 2.56, "Hf98–C125": 2.44, "F97–Hf55": 1.95}, "angles_deg": {"C125–Hf98–F97": 68, "Hf55–F97–Hf98": 105, "Hf98–C125–Hf55": 90, "F97–Hf55–C125": 74}, "imaginary_wavenumber_per_cm": 30, "bonded_neighbours_Å": {"Hf55": "F97 1.95, F72 2.08, F96 2.14, F70 2.15, F94 2.20, O81 1.96, C125 2.56", "F97": "Hf55 1.95, Hf98 2.50", "Hf98": "O130 1.96, 11 C at 2.44 to 2.69, F97 2.50", "C125": "H126 1.09, H128 1.10, H127 1.10, Hf98 2.44, Hf55 2.56"}, "bader_charges_e": {"Hf55": 2.79, "F97": -0.75, "Hf98": 2.33, "C125": -0.58}, "gap_eV": {"r²SCAN+rVV10": 3.57, "HSE06-D3(BJ)": 4.43}, "dipole_e_Å": 0.31}, {"state": "the surface after the step", "is": "a minimum", "lengths_Å": {"C125–Hf55": 2.19}, "bonded_neighbours_Å": {"Hf55": "O81 1.96, F72 2.06, F96 2.11, F70 2.14, F94 2.18, C125 2.19", "C125": "H127 1.09, H126 1.09, H128 1.10, Hf55 2.19"}, "bader_charges_e": {"Hf55": 2.65, "C125": -0.5}, "gap_eV": {"r²SCAN+rVV10": 4.3, "HSE06-D3(BJ)": 5.32}, "band_edges_from_the_vacuum_eV": {"r²SCAN+rVV10": {"highest_filled": -6.72, "lowest_empty": -2.42}, "HSE06-D3(BJ)": {"highest_filled": -7.34, "lowest_empty": -2.01}}, "dipole_e_Å": -0.19}, {"state": "the products together on the surface", "bonded_neighbours_Å": {"Hf55": "O81 2.05, F72 2.08, F96 2.11, F70 2.14, F97 2.16, F94 2.22, C125 2.25", "F97": "Hf98 2.05, Hf55 2.16", "Hf98": "O130 1.92, F97 2.05, 10 C at 2.47 to 2.56", "C125": "H128 1.09, H127 1.10, H126 1.10, Hf55 2.25"}, "bader_charges_e": {"Hf55": 2.75, "F97": -0.78, "Hf98": 2.41, "C125": -0.47}, "gap_eV": {"r²SCAN+rVV10": 3.87, "HSE06-D3(BJ)": 4.74}, "dipole_e_Å": 0.43}], "notes_on_the_results": {"doubts": ["Another proposed path, which might be lower, came to nothing in DFT. The path has a hump, at which no saddle was found."]}}], "rates": {"about": "Rates are by transition-state theory, from each named method's energies on r²SCAN+rVV10's structures, with a value for each temperature. The spread is the range of the methods' logarithms. rev-vdW-DF2 and optB88-vdW are close kin, so their agreement shows little. Gases are ideal, with their translation, rigid rotation, symmetry number and spin. Calculated vibrations are r²SCAN+rVV10's harmonic ones, of the whole molecule and of the surface's light atoms that it engages. A small imaginary one counts as real, and any under 50 cm⁻¹ is raised to that. Estimated vibrations come from a rule of ours, which turns a gas's rigid motions into soft vibrations and is fitted to calculated ones, so their prefactors are only typical ones. On 919 calculated states, most of them outside that fit, it misses the free energy's thermal part by 12% on average (about 13-fold in a rate at 280 °C), and by far more with bulky ligands, so it's shifted to match a like calculated state where there is one. Every site is taken to cover 0.2 nm², to match the calculated one, to ignore its neighbours and to trap each molecule that strikes it while it's empty. Desorption follows from that by detailed balance. “At once” marks a constant over kT/h, about 10¹³ s⁻¹, where this theory fails and no spread is given. A reaction's rate is how fast an unreacted site is converted for good, if that were its only reaction. A product can fall back until its by-product leaves, or until a further step uses it up, which is assumed to take a second. Only the time that a site spends unreacted is counted, so a rate can exceed that step's. The rate includes the wait for a molecule, so it can't exceed the collisions, and methods that all reach that limit may still differ on the barrier. Tunnelling, other conformers and a weakly bound molecule's free gliding are left out, so the spread isn't the whole error. These are single steps on an ideal face, and not rates of growth.", "celsius": [150, 250, 350, 450], "gas_pressure_Pa": 10, "log10_collisions_with_a_site_per_second": [4.1, 4.1, 4.0, 4.0], "the_whole_molecule": {"vibrations": "calculated", "entropy_of_adsorption_J_per_mol_K_at_250_C_and_1_bar": -243, "desorption": {"log10_prefactor_per_second_at_250_C": 20.6, "arrhenius_activation_energy_eV_at_250_C": {"r²SCAN+rVV10": 1.87, "rev-vdW-DF2": 1.45, "optB88-vdW": 1.9, "HSE06-D3(BJ)": 2.07, "ωB97M-V": 2.06}, "log10_rate_constant_per_second": {"r²SCAN+rVV10": [-1.7, 2.6, 5.4, 7.5], "rev-vdW-DF2": [3.3, 6.6, 8.8, 10.4], "optB88-vdW": [-2.1, 2.2, 5.2, 7.3], "HSE06-D3(BJ)": [-4.2, 0.6, 3.8, 6.1], "ωB97M-V": [-4.0, 0.7, 3.9, 6.2], "spread": [7.5, 6.0, 5.0, 4.3]}}, "log10_share_of_sites_taken_if_it_did_not_react": {"r²SCAN+rVV10": [0.0, 0.0, -1.4, -3.5], "rev-vdW-DF2": [-0.1, -2.5, -4.8, -6.4], "optB88-vdW": [0.0, 0.0, -1.2, -3.3], "HSE06-D3(BJ)": [0.0, 0.0, -0.2, -2.1], "ωB97M-V": [0.0, 0.0, -0.2, -2.2], "spread": [0.1, 2.5, 4.6, 4.3]}}, "reactions": [{"equation": "F* + Hf(MeCp)₂Me(OMe) → OMe* + Hf(MeCp)₂MeF", "vibrations": "calculated", "over_its_transition_state_from_the_bound_molecule": {"log10_prefactor_per_second_at_250_C": 12.3, "arrhenius_activation_energy_eV_at_250_C": {"r²SCAN+rVV10": 0.91, "rev-vdW-DF2": 0.78, "optB88-vdW": 0.86, "HSE06-D3(BJ)": 1.01, "ωB97M-V": 0.96}, "log10_rate_constant_per_second": {"r²SCAN+rVV10": [1.5, 3.5, 4.9, 6.0], "rev-vdW-DF2": [3.0, 4.8, 6.0, 6.9], "optB88-vdW": [2.0, 4.0, 5.3, 6.3], "HSE06-D3(BJ)": [0.3, 2.6, 4.1, 5.3], "ωB97M-V": [0.8, 3.0, 4.5, 5.6], "spread": [2.7, 2.2, 1.9, 1.6]}}, "log10_reverse_rate_constant_per_second": {"r²SCAN+rVV10": [7.6, 8.2, 8.7, 9.0], "rev-vdW-DF2": [7.8, 8.4, 8.8, 9.1], "optB88-vdW": [7.3, 8.0, 8.4, 8.8], "HSE06-D3(BJ)": [6.9, 7.7, 8.2, 8.6], "ωB97M-V": [7.1, 7.9, 8.4, 8.7], "spread": [0.9, 0.7, 0.6, 0.5]}, "desorption_of_its_by_product": {"log10_prefactor_per_second_at_250_C": 19.3, "arrhenius_activation_energy_eV_at_250_C": {"r²SCAN+rVV10": 1.04, "rev-vdW-DF2": 0.74, "optB88-vdW": 1.15, "HSE06-D3(BJ)": 1.19, "ωB97M-V": 1.22}, "log10_rate_constant_per_second": {"r²SCAN+rVV10": [6.9, 9.3, 10.9, 12.0], "rev-vdW-DF2": [10.4, 12.1, "at once", "at once"], "optB88-vdW": [5.6, 8.2, 10.0, 11.2], "HSE06-D3(BJ)": [5.1, 7.8, 9.6, 10.9], "ωB97M-V": [4.8, 7.6, 9.4, 10.7], "spread": [5.6, 4.5, null, null]}}, "log10_chance_that_a_colliding_molecule_reacts_before_it_leaves": {"r²SCAN+rVV10": [0.0, 0.0, -0.6, -1.5], "rev-vdW-DF2": [-0.5, -1.8, -2.8, -3.5], "optB88-vdW": [0.0, 0.0, -0.2, -1.0], "HSE06-D3(BJ)": [0.0, 0.0, -0.2, -0.9], "ωB97M-V": [0.0, 0.0, -0.1, -0.7], "spread": [0.5, 1.8, 2.7, 2.8]}, "log10_rate_per_site_per_second_if_it_were_the_only_reaction": {"r²SCAN+rVV10": [0.7, 3.4, 3.4, 2.5], "rev-vdW-DF2": [2.9, 2.3, 1.2, 0.5], "optB88-vdW": [0.3, 3.6, 3.8, 3.0], "HSE06-D3(BJ)": [-1.5, 2.3, 3.7, 3.1], "ωB97M-V": [-1.5, 2.5, 3.8, 3.3], "spread": [4.4, 1.3, 2.6, 2.8]}}, {"equation": "Hf(MeCp)₂Me(OMe) → Hf(MeCp)₂(OMe)* + Me*", "note": "By r²SCAN+rVV10 at 150 °C its product mostly falls back, so its rate rests on the assumed further step, and would be higher if that is quicker.", "vibrations": "calculated", "over_its_transition_state_from_the_bound_molecule": {"log10_prefactor_per_second_at_250_C": 14.2, "log10_rate_constant_per_second": {"r²SCAN+rVV10": [2.2, 4.5, 6.0, 7.2], "rev-vdW-DF2": [2.9, 5.1, 6.5, 7.6], "optB88-vdW": [2.3, 4.6, 6.1, 7.3], "HSE06-D3(BJ)": [2.9, 5.0, 6.5, 7.6], "ωB97M-V": [0.9, 3.4, 5.1, 6.4], "spread": [2.0, 1.7, 1.4, 1.2]}}, "log10_rate_per_site_per_second_if_it_were_the_only_reaction": {"r²SCAN+rVV10": [-5.6, -4.5, -5.1, -6.6], "rev-vdW-DF2": [-4.8, -6.3, -7.9, -9.0], "optB88-vdW": [-4.9, -3.9, -4.4, -6.0], "HSE06-D3(BJ)": [-4.6, -3.6, -3.2, -4.6], "ωB97M-V": [-6.3, -5.0, -4.4, -5.7], "spread": [1.7, 2.7, 4.7, 4.4]}}, {"equation": "F* + Hf(MeCp)₂Me(OMe) → Me* + Hf(MeCp)₂F(OMe)", "vibrations": "calculated and estimated", "over_its_transition_state_from_the_bound_molecule": {"log10_prefactor_per_second_at_250_C": 14.2, "log10_rate_constant_per_second": {"r²SCAN+rVV10": [-5.0, -1.3, 1.2, 3.0], "rev-vdW-DF2": [-3.4, -0.1, 2.2, 3.9], "optB88-vdW": [-4.8, -1.2, 1.3, 3.1], "HSE06-D3(BJ)": [-7.3, -3.2, -0.4, 1.6], "ωB97M-V": [-6.6, -2.6, 0.1, 2.0], "spread": [3.9, 3.1, 2.6, 2.3]}}, "log10_rate_per_site_per_second_if_it_were_the_only_reaction": {"r²SCAN+rVV10": [-5.0, -1.3, -0.2, -0.5], "rev-vdW-DF2": [-3.5, -2.6, -2.6, -2.5], "optB88-vdW": [-5.1, -1.2, 0.1, -0.2], "HSE06-D3(BJ)": [-7.4, -3.2, -0.6, -0.4], "ωB97M-V": [-6.8, -2.7, -0.2, -0.1], "spread": [3.9, 2.0, 2.7, 2.4]}}]}, "run_times": ["placing of the adsorbate's starts, by geometry alone: 6 s on 4 vCPUs (AMD EPYC).", "relaxations with a learned potential, and not DFT, 2 runs (133 atoms): 3 to 58 s each on one shared H100.", "anneals by molecular dynamics, and relaxations with a learned potential, and not DFT, 4 runs (100 to 133 atoms): 35 to 72 s each on one shared H100.", "search for poses with the learned potential PET-MAD-S 1.6.0 and D3 (133 atoms): 1,965 s on 16 vCPUs (Intel Xeon).", "r²SCAN+rVV10 relaxation, with the learned potential PET-MAD choosing the steps, 16 runs (97 to 133 atoms): 45 to 341 s each on 16 vCPUs (AMD EPYC, Intel Xeon).", "r²SCAN+rVV10 single point, with a search for lower electronic states, 27 runs (97 to 133 atoms): 104 to 697 s each on 16 vCPUs (AMD EPYC, Intel Xeon).", "r²SCAN+rVV10 relaxation of a molecule in the DFT code, with the learned potential PET-MAD choosing the steps, 3 runs (32 to 36 atoms): 94 to 231 s each on 16 vCPUs (AMD EPYC).", "r²SCAN+rVV10 single point of a molecule in the DFT code, with a search for lower electronic states, 3 runs (32 to 36 atoms): 53 to 167 s each on 16 vCPUs (AMD EPYC, Intel Xeon).", "search for the step's paths with the learned potential PET-MAD and D3(BJ), 3 runs (133 atoms): 4,867 to 8,826 s each on 16 vCPUs (AMD EPYC, Intel Xeon).", "first guesses at the step's saddles with the learned potential PET-MAD and D3(BJ), 3 runs (133 atoms): 366 to 684 s each on 16 vCPUs (AMD EPYC, Intel Xeon).", "searches for saddles and their ends with a learned potential, and not DFT, 9 runs (133 atoms): 11 to 585 s each on one shared H100.", "turning groups about their bonds, with no energies, 3 runs: 4 s each on 4 vCPUs (Intel Xeon).", "checks of the proposed structures with the learned potential PET-MAD and D3(BJ), 3 runs (133 atoms): 512 to 877 s each on 8 vCPUs (AMD EPYC).", "r²SCAN+rVV10 search for saddles and their ends in the DFT code, with the learned potential PET-MAD choosing the steps, 3 runs (133 atoms): 2,696 to 8,348 s each on 32 vCPUs (AMD EPYC).", "rev-vdW-DF2 single point, with a search for lower electronic states, 4 runs (97 to 133 atoms): 83 to 188 s each on 16 vCPUs (AMD EPYC, Intel Xeon).", "optB88-vdW single point, with a search for lower electronic states, 4 runs (97 to 133 atoms): 63 to 93 s each on 16 vCPUs (AMD EPYC).", "HSE06-D3(BJ) single point, with a search for lower electronic states, 3 runs (133 atoms): 524 to 676 s each on 16 vCPUs (AMD EPYC).", "ωB97M-V single point, with a search for lower electronic states, 3 runs (133 atoms): 2,032 to 5,619 s each on 16 vCPUs (AMD EPYC, Intel Xeon).", "rev-vdW-DF2 single point of a molecule in the DFT code, with a search for lower electronic states, 3 runs (32 to 36 atoms): 56 to 94 s each on 16 vCPUs (Intel Xeon).", "optB88-vdW single point of a molecule in the DFT code, with a search for lower electronic states, 3 runs (32 to 36 atoms): 34 to 49 s each on 16 vCPUs (AMD EPYC, Intel Xeon).", "HSE06-D3(BJ) single point of a molecule in the DFT code, with a search for lower electronic states, 3 runs (32 to 36 atoms): 99 to 257 s each on 16 vCPUs (AMD EPYC, Intel Xeon).", "ωB97M-V single point of a molecule in the DFT code, with a search for lower electronic states, 3 runs (32 to 36 atoms): 224 to 272 s each on 16 vCPUs (AMD EPYC, Intel Xeon).", "HSE06-D3(BJ) single point, with a search for lower electronic states (97 atoms): 26 s on one H200.", "ωB97M-V single point, with a search for lower electronic states (97 atoms): 55 s on one H200.", "rev-vdW-DF2 single points on 4 structures in the DFT code, with a search for lower electronic states, 2 runs (133 atoms): 384 to 957 s each on 16 vCPUs (AMD EPYC, Intel Xeon).", "optB88-vdW single points on 4 structures in the DFT code, with a search for lower electronic states, 2 runs (133 atoms): 296 to 1,168 s each on 16 vCPUs (Intel Xeon).", "HSE06-D3(BJ) single points on 4 structures in the DFT code, with a search for lower electronic states, 2 runs (133 atoms): 3,092 to 7,110 s each on 16 vCPUs (AMD EPYC, Intel Xeon).", "a run of the DFT code that needed more memory, 3 runs (100 to 133 atoms): 784 to 7,187 s each on 16 vCPUs (AMD EPYC, Intel Xeon).", "ωB97M-V single points on 4 structures in the DFT code, with a search for lower electronic states, 2 runs (133 atoms): 4,921 to 9,190 s each on 32 vCPUs (AMD EPYC, Intel Xeon).", "rev-vdW-DF2 single points on 7 structures in the DFT code, with a search for lower electronic states (133 atoms): 1,624 s on 16 vCPUs (Intel Xeon).", "optB88-vdW single points on 7 structures in the DFT code, with a search for lower electronic states (133 atoms): 589 s on 16 vCPUs (AMD EPYC).", "HSE06-D3(BJ) single points on 7 structures in the DFT code, with a search for lower electronic states (133 atoms): 5,037 s on 16 vCPUs (AMD EPYC).", "ωB97M-V single points on 7 structures in the DFT code, with a search for lower electronic states (133 atoms): 10,896 s on 32 vCPUs (AMD EPYC).", "r²SCAN+rVV10 force constants by finite differences in the DFT code, 23 runs (32 to 133 atoms): 145 to 4,382 s each on 16 vCPUs (AMD EPYC, Intel Xeon)."]}